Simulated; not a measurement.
{"formula": "ZnGa2O4", "space_group": "Fd-3m", "property": "the elastic constants, and the bulk, shear and Young's moduli", "method": {"name": "small strains, starting from the crystal as relaxed in vdW-DF2", "program": "VASP 6.6.1", "run_in": "vdW-DF2", "as_run": ["VASP strained the relaxed crystal, in vdW-DF2."], "in_general": "The cell is strained slightly along each independent direction, its atoms are relaxed, and the elastic constants are read from the stresses, in the ground state's own method and magnetic order. The moduli are Hill's means for a dense polycrystal at 0 K. They say how a perfect crystal gives at first, and nothing of when it yields or breaks. Our DFT code, VASP or ABINIT gives the forces and stresses, and our own scripts fit the constants to them. Outside our DFT code they also relax the atoms, and they correct VASP's stress for its cutoff."}, "notes": ["VASP strained the relaxed crystal, in vdW-DF2."], "structure": {"origin_choice": 2, "cell": {"a": 8.607}, "sites": [["Zn", "8a", 0.125, 0.125, 0.125], ["Ga", "16d", 0.5, 0.5, 0.5], ["O", "32e", 0.2618, 0.2618, 0.2618]], "relaxed_in": "vdW-DF2", "starting_structure": "a calculated one from the Materials Project"}, "values": {"bulk_modulus_in_GPa": 148, "shear_modulus_in_GPa": 73, "Young's_modulus_in_GPa": 188}, "notes_on_the_results": {"notes": ["Elastic constants in GPa (atoms relaxed under strains of about 1%): C₁₁ = 207, C₁₂ = 119, C₄₄ = 102.", "A polycrystal, by Hill's mean: bulk modulus 148 GPa, shear modulus 72.9 GPa, Young's modulus 188 GPa, Poisson's ratio 0.29."]}, "run_times": {"this_calculation": ["The learned potential PET-OMat, finite-difference Hessian to precondition DFT's relaxation, 2 runs (14 atoms): 10 s each on 4 vCPUs (AMD EPYC).", "VASP, vdW-DF2 relaxation in a fixed cell for the elastic constants, 2 runs (14 atoms, 5×5×5 k-mesh, 3 steps): 3.9 min each on 16 vCPUs (AMD EPYC).", "Together these used 2.1 vCPU-hours."]}}